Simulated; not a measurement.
{"formula": "ScRhAu4", "space_group": "C2/m", "property": "relaxed structure and formation energy", "method": {"name": "r²SCAN", "program": "our DFT code", "known_error": "On alloys and other crystals with few anions or none in our tests, it missed measured formation enthalpies by 0.05 eV per atom and volumes by 1.5% on average. Its competing phases and elements may have used any of our builds. Put on one zero, their energies agreed within 0.13 meV per atom in nine of ten, but about one magnetic run in fifty ended in another state."}, "notes": ["A learned potential took the relaxation's first steps, and DFT finished it. No distortion of lower symmetry was looked for, except any that an order of spins or orbitals brings, so the crystal may be unstable against one.", "The values with spin–orbit coupling rest on a further run, with no atom moved. All the others leave it out. In our tests on six compounds, our DFT code and VASP differed by 0.01 eV per atom on average in the coupling's effect on the formation energy.", "The hull is built from a list of measured and predicted phases of these elements, in the same method. Most of those were relaxed by a learned potential and then loosely by DFT, which in a few left the potential's cell as it was.", "In our tests the cohesive energies of 22 transition metals missed by 0.4 eV per atom on average, and a compound carries its elements' errors in proportion.", "The states at the Fermi level are averaged over about 0.1 eV.", "A label such as Au1 counts that element's sites, in the structure's order.", "The formation energy is relative to hcp Sc (ferromagnetic in r²SCAN, unlike the real metal; the moments lower that metal by about 40 meV per Sc atom), fcc Rh and fcc Au.", "Our list of phases has no other structure of this formula, so none was compared."], "values": {"formation_energy_eV_per_atom": -0.41, "energy_above_hull_meV_per_atom": 75, "cohesive_energy_eV_per_atom": 4.27, "band_gap_eV": 0.0, "states_at_fermi_level_per_eV_per_atom": 0.54, "unenhanced_sommerfeld_coefficient_mJ_per_K2_per_mol_of_atoms": 1.26, "density_g_per_cm3": 15.24, "volume_Å3_per_atom": 16.99, "magnetic_order": "none", "formation_energy_with_spin_orbit_eV_per_atom": -0.43, "band_gap_with_spin_orbit_eV": 0.0, "states_at_fermi_level_with_spin_orbit_per_eV_per_atom": 0.54, "dimensions_of_bonding": 3, "is_polar": false, "nearest_neighbours_Å": {"Au–Au": 2.8, "Sc–Rh": 2.8}, "neighbours": {"Sc": "2 Rh at 2.80 Å and 10 Au (4 at 2.89, 4 at 2.91 and 2 at 2.92 Å) [cuboctahedron]", "Rh": "2 Sc at 2.80 Å and 10 Au (4 at 2.88, 2 at 2.89 and 4 at 2.92 Å) [cuboctahedron]", "Au1": "7 Au at 2.80 to 2.95 Å, 2 Rh at 2.88 Å and 3 Sc (2 at 2.91 and 1 at 2.92 Å) [cuboctahedron]", "Au2": "7 Au at 2.80 to 2.92 Å, 3 Rh (1 at 2.89 and 2 at 2.92 Å) and 2 Sc at 2.89 Å [cuboctahedron]"}, "lowest_mixture_of_other_formulas": [{"formula": "ScAu4", "space_group": "I4/m", "share_of_atoms": 0.714, "formation_energy_eV_per_atom": -0.582, "structure_is_from": "the Materials Project"}, {"formula": "ScRh7", "space_group": "Fm-3m", "share_of_atoms": 0.191, "formation_energy_eV_per_atom": -0.364, "structure_is_from": "Alexandria"}, {"formula": "Au", "share_of_atoms": 0.095}], "energy_above_that_mixture_meV_per_atom": 75}, "structure": {"cell": {"a": 5.072, "b": 8.677, "c": 5.018, "beta": 112.56}, "sites": [["Sc", "2a", 0, 0, 0], ["Rh", "2d", 0, 0.5, 0.5], ["Au", "4g", 0, 0.3365, 0], ["Au", "4h", 0, 0.1665, 0.5]], "relaxed_in": "r²SCAN", "before_relaxation": {"source": "a calculated one from the Alexandria database", "space_group": "C2/m", "cell": {"a": 5.122, "b": 8.745, "c": 5.075, "beta": 112.7}, "sites": [["Sc", "2a", 0, 0, 0], ["Rh", "2d", 0, 0.5, 0.5], ["Au", "4g", 0, 0.3362, 0], ["Au", "4h", 0, 0.1666, 0.5]]}}, "notes_on_the_results": {"notes": ["No lower state came from starting with parallel or opposed spins."]}, "run_times": {"relaxation_and_ground_state": ["The learned potential PET-MAD, first guess at the structure, which DFT may not use (6 atoms): 24 s on 4 vCPUs (Intel Xeon).", "Our DFT code, r²SCAN single point, 9 runs (6 atoms): from 9 s (7×7×7 k-mesh, light settings) to 26 s (10×10×10 k-mesh) on 4 vCPUs, summing to 2.1 min.", "Our DFT code, r²SCAN single point, 4 runs (12 atoms, spin-polarised, light settings): from 9 s to 13 s (both of those: 160 k-points) on 16 vCPUs (AMD EPYC), summing to 46 s.", "Our DFT code, r²SCAN relaxation (6 atoms, 360 k-points, 6 steps): 13 s on 16 vCPUs (AMD EPYC).", "Our DFT code, r²SCAN single point with band energies (6 atoms, 8×8×8 k-mesh, bands at 631 k-points): 11 s on 16 vCPUs (AMD EPYC).", "Our DFT code, r²SCAN single point with density of states (6 atoms, 6×6×6 k-mesh, 12×12×12 k-mesh for the density of states): 7 s on 16 vCPUs (AMD EPYC).", "Our DFT code, r²SCAN+SOC single point with density of states (6 atoms, 6×6×6 k-mesh, 12×12×12 k-mesh for the density of states): 35 s on 16 vCPUs (AMD EPYC).", "Together these used 40 vCPU-minutes."]}}